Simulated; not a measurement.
{"formula": "AgBiP2Se6", "space_group": "R-3", "property": "the band gap in the modified Becke–Johnson potential, a semilocal stand-in for a hybrid", "method": {"name": "the mBJ potential, starting from the crystal as relaxed in r²SCAN+rVV10", "program": "VASP 6.6.1", "run_in": "mBJ", "in_general": "Tran and Blaha's potential (2009) is made for gaps. It is self-consistent on the ground state's structure and magnetic order, without spin–orbit coupling. In our tests against measured gaps, it erred by 0.2 eV without bias for 29 common s–p semiconductors, where r²SCAN was 0.55 too low. mBJ averaged 0.7 too low for wide-gap insulators, 0.4 for empty d shells and 1.3 for copper(I). Open d shells can be far off. VASP gives the potential and its levels, and our own scripts find the band edges.", "caveats": ["The authors of mBJ fitted its two parameters to the measured band gaps of 23 solids, and this crystal may have been among them."]}, "structure": {"cell": {"a": 6.665, "c": 40.044}, "sites": [["Ag", "6c", 0, 0, 0.0932], ["Bi", "6c", 0, 0, 0.4125], ["P", "6c", 0, 0, 0.2223], ["P", "6c", 0, 0, 0.2789], ["Se", "18f", 0.0009, 0.3746, 0.6274], ["Se", "18f", 0.0113, 0.6475, 0.8716]], "relaxed_in": "r²SCAN+rVV10", "starting_structure": "a measured one from the Crystallography Open Database"}, "values": {"band_gap_in_mBJ_in_eV": 1.93, "excess_of_the_least_direct_gap_over_the_band_gap_in_mBJ_in_eV": 0.05}, "notes_on_the_results": {"notes": ["Band gap in mBJ, by VASP, on the structure that r²SCAN+rVV10 gave: 1.93 eV, indirect, from a point near k = (0.07, 0.17, 0) to Γ. At their nearest, the two edges' k-points lie 0.23 Å⁻¹ apart. The least direct gap is 1.98 eV, at Γ. Here k is in the reciprocal axes of the conventional cell.", "The potential's strength c, which follows from the cell's mean of |∇ρ|/ρ, is 1.25. Becke and Johnson's own potential has c = 1.", "Band gap in r²SCAN+rVV10 itself, by our DFT code in the ground state: 1.64 eV, indirect, from a point near k = (0.03, 0.13, 0) to Γ."]}, "run_times": {"this_calculation": ["VASP, mBJ ground state and band-edge search (20 atoms, 25 k-points): 17 min on 16 vCPUs (AMD EPYC)."]}}